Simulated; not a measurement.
{"material": "amorphous In₈₅Zn₁₅ oxide", "nominal_atomic_percent": {"In": 35.05, "O": 58.76, "Zn": 6.19}, "how_its_cells_were_made": "The learned potential PET-MAD-S 1.6 cooled 6 melts of about 97 atoms (starting temperature 3100 to 3600 K) at 68 to 220 K/ps, with its pressure corrected to DFT's, to 45% of their starting temperature, and then to 300 K in a few ps. VASP, in r²SCAN+rVV10 without spin, then relaxed each glass's atoms and volume at 0 K. Springs kept the hot anions from pairing. So fast a quench leaves more disorder than a real glass has, and the composition may really crystallise or unmix.", "cell": "Number 5 of 6. One cell's values scatter about the glass's.", "atoms_in_the_cell": {"In": 34, "O": 57, "Zn": 6}, "structure": {"method": "A learned potential's quench, last relaxed in r²SCAN+rVV10 by our DFT code.", "cubic_cell_side_angstrom": 10.867, "positions_angstrom": {"In": [[1.93, 9.38, 2.95], [3.42, 0.49, 8.48], [4.27, 8.4, 8.35], [6.62, 7.53, 0.14], [3.93, 10.55, 0.71], [9.47, 0.58, 5.24], [4.64, 6.24, 5.67], [6.86, 10.73, 10.62], [0.5, 5.7, 1.35], [4.58, 1.49, 3.38], [7.52, 3.49, 6.09], [7.41, 8.22, 5.97], [9.32, 9.94, 8.62], [6.72, 5.76, 8.24], [10.41, 3.33, 3.49], [7.13, 9.71, 3.02], [8.31, 4.8, 0.55], [1.05, 9.1, 6.76], [7.72, 5.49, 3.49], [9.83, 6.29, 9.0], [10.21, 0.43, 1.58], [9.88, 8.26, 3.7], [1.32, 2.71, 10.68], [1.2, 8.65, 10.09], [1.68, 6.47, 4.33], [2.06, 6.01, 7.6], [5.15, 4.59, 1.98], [0.52, 2.96, 7.28], [4.06, 3.22, 7.0], [8.89, 2.68, 9.43], [6.48, 0.44, 7.41], [7.44, 1.92, 2.26], [4.82, 7.61, 2.76], [3.63, 5.59, 10.34]], "O": [[0.31, 2.2, 5.33], [7.88, 3.91, 8.1], [0.25, 7.47, 5.49], [8.14, 0.06, 1.46], [10.72, 8.23, 8.38], [1.17, 4.64, 3.35], [5.78, 8.72, 4.44], [2.33, 9.24, 0.86], [10.46, 10.1, 10.63], [8.48, 6.96, 4.66], [3.55, 10.7, 2.78], [8.5, 6.62, 7.34], [4.66, 10.23, 6.97], [10.0, 4.48, 10.16], [2.49, 7.1, 9.36], [6.84, 5.95, 1.58], [2.34, 1.93, 7.34], [2.15, 10.11, 5.22], [3.76, 3.13, 2.46], [6.72, 3.63, 3.17], [7.62, 9.6, 7.42], [5.52, 5.93, 3.86], [3.91, 6.26, 1.49], [3.02, 1.44, 10.39], [1.87, 4.63, 0.23], [2.27, 9.65, 8.47], [5.25, 6.88, 9.54], [0.02, 2.1, 9.08], [7.97, 0.79, 9.09], [9.53, 4.95, 2.27], [8.55, 9.66, 4.66], [7.95, 2.78, 0.43], [6.4, 0.71, 3.65], [7.9, 8.98, 10.15], [0.02, 10.12, 3.17], [10.47, 10.65, 6.91], [10.64, 7.16, 10.86], [3.16, 7.92, 3.95], [7.78, 1.5, 6.17], [3.61, 2.28, 5.08], [0.21, 5.07, 7.34], [3.28, 4.55, 8.39], [5.56, 1.14, 0.81], [3.08, 7.6, 6.66], [0.34, 2.22, 1.56], [5.7, 4.5, 6.52], [2.85, 5.1, 5.52], [0.7, 7.38, 2.69], [5.19, 4.21, 10.74], [5.79, 7.3, 7.0], [4.9, 10.05, 9.7], [5.7, 9.0, 1.42], [8.45, 8.21, 2.15], [9.04, 4.33, 4.98], [9.25, 1.63, 3.38], [5.12, 1.87, 8.29], [7.89, 6.21, 9.95]], "Zn": [[4.85, 2.43, 10.34], [2.76, 3.74, 3.98], [9.38, 8.58, 0.55], [9.72, 5.98, 5.98], [4.05, 9.38, 5.3], [2.02, 1.1, 5.51]]}}, "density": {"method": "The volume that VASP's r²SCAN+rVV10 gave after the learned potential's quench.", "known_error": "It was 4% from the measured density (root mean square) in 45 oxide glasses and dense films.", "g_per_cm3": 6.74}, "thermal_conductivity": {"method": "Calculated by the harmonic theory of Allen and Feldman, in r²SCAN+rVV10 without spin, by our plane-wave PAW DFT code. That relaxed the cell's atoms again at its volume, to 0.003 eV/Å, and found its force constants by perturbation theory, at 500 eV and Γ. They were interpolated to 4×4×4 wavevectors, with the long-ranged forces of the Born charges. A mode's diffusivity sums its couplings to the others by the heat flux, and we gave that sum's delta function a Gaussian's standard deviation of 1 meV, which is four spacings of the lower half of the modes. The modes have Bose–Einstein statistics, and the structure is frozen at every temperature. Anharmonicity, the long free paths of sound waves, any electrons' heat and a film's interfaces are left out.", "known_error": "It usually reads low, and it failed its check on films. For about 55 bulk oxide glasses at room temperature, it gave a median 0.8 of the measured value, and 0.65 to 1.1 for eight in ten. About a quarter of those were measured as diffusivities, which we multiplied by our own heat capacities. For 19 oxide and nitride films the median was 0.8 too, but that range was 0.5 to 1.6, and it predicted the changes between one laboratory's films no better than assuming none. In–Zn and In–Ga–Zn oxides read 0.45 to 0.75, and no oxide of Hf or Zr could be checked. Other temperatures are nearly unchecked, and the cold values can be much lower still, as Si₃N₄'s was at 100 K.", "at_300_k_w_per_m_k": 0.788, "along_x_y_and_z_at_300_k_w_per_m_k": [0.784, 0.793, 0.786], "by_temperature_w_per_m_k": {"100 K": 0.454, "150 K": 0.588, "200 K": 0.681, "250 K": 0.745, "300 K": 0.788, "400 K": 0.839, "500 K": 0.867, "600 K": 0.883}}, "dielectric_response": {"method": "Perturbation theory in r²SCAN+rVV10 by our DFT code, on a shifted 2×2×2 mesh, with the ions' part from the harmonic modes at Γ. One soft mode can dominate that part in a cell.", "known_error": "These weren't themselves checked against measurements. In 356 oxide cells both constants were a median 2% above those of a method in VASP, whose static constant erred by about 25% against measured oxides. That one was 1.6 to 1.8 times too high for five of nine films with much La or Zr, and only 0.4 to 0.6 of the four highest measured constants, those of Nb₂O₅, SrTa₂O₆, LaLuO₃ and a bismuth borate.", "electronic_dielectric_constant": 4.57, "static_dielectric_constant": 14.8, "mean_born_charges_e": {"In": 3.24, "O": -2.16, "Zn": 2.12}}, "notes_on_the_results": {"remarks": ["2 of the 6 melts showed Bragg peaks at first, and ended amorphous only when cooled again, faster."]}, "run_times": ["r²SCAN+rVV10 relaxation, perturbation theory with a field and Allen–Feldman sums in our DFT code (97 atoms): 636 s on 16 vCPUs (AMD EPYC)."]}